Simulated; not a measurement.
{"formula": "CsCrGe2Cl8", "space_group": "P-3", "property": "band gap", "method": {"name": "HSE06, without phonons or spin–orbit coupling", "program": "dft", "known_error": "In our tests on 44 magnetic insulators of 3d metals, HSE06 missed the measured gap, mostly an edge of absorption, by 0.7 eV on average, and was usually too wide."}, "notes": ["The least direct gap is taken within one spin.", "HSE06's band edges were sought on its k-mesh, at points where the ground state's bands lie at or near their edges, and where its own levels pointed to a narrower gap. So a place that symmetry doesn't fix is usually taken from those bands, and is only rough.", "Excitations within a partly filled d shell can absorb light far below this gap.", "Coordinates of k are in the reciprocal axes of the conventional cell.", "The remaining notes are on the crystal's structure and ground state.", "r²SCAN+U+rVV10 can choose the wrong magnetic order, or give one to a crystal that really has none."], "caution": "The crystal's structure or ground state is in some doubt; see the notes after the results.", "structure": {"cell": {"a": 6.53, "c": 8.628}, "sites": [["Cs", "1a", 0, 0, 0], ["Cr", "1b", 0, 0, 0.5], ["Ge", "2d", "1/3", "2/3", 0.344], ["Cl", "2d", "1/3", "2/3", 0.0811], ["Cl", "6g", 0.0725, 0.3228, 0.6587]], "relaxed_in": "r²SCAN+U+rVV10 (U = 1 eV on Cr)", "starting_structure": "a calculated one from the Alexandria database"}, "values": {"band_gap_eV": 3.11, "gap_type": "indirect", "valence_top_at": "A", "conduction_bottom_at": "M", "least_direct_gap_eV": 3.26, "least_direct_gap_at": "near k = (0.31, −0.25, 0.47)", "sizes_of_the_largest_moments_within_atomic_spheres_μB": {"Cr": 2.75}}, "ground_state": {"method": "r²SCAN+U+rVV10", "program": "dft", "energy_above_hull_meV_per_atom": 35, "band_gap_eV": 2.17, "magnetic_order": "ferromagnetic", "kind_of_order_is_decided_in_this_method": false}, "notes_on_the_results": {"notes": ["Both edges belong to the majority spin.", "The remaining notes are on the crystal's structure and ground state.", "The magnetic order is undecided, since the lowest states are too close to rank with confidence.", "The gap depends on the order: in r²SCAN+U+rVV10 and on the same k-points, another state, with opposed spins and no net moment, has a gap that is 0.11 eV wider."]}, "run_times": {"this_property": ["HSE06 single point with band energies (12 atoms, 24 k-points, bands at 1 k-point, spin-polarised): 29 s on 16 vCPUs (Intel Xeon)."]}}